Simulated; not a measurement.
{"formula": "RbSnS4", "space_group": "P2_1/c", "property": "Mössbauer parameters", "of": {"nucleus": "119Sn"}, "method": {"name": "r²SCAN+rVV10", "program": "dft", "known_error": "In our tests its isomer shifts missed 27 measured ones by 0.12 mm/s on average, and its splittings were typically a quarter off, and too large for tin(II)."}, "notes": ["The parameters are for atoms at rest. Velocities are for the γ ray of 23.87 keV. The splitting has the sign of eQVzz, for the excited level's tabulated quadrupole moment Q of −132 mb (Stone, IAEA, INDC(NDS)-0833, 2021). A site's number counts its element's sites in the structure's order.", "The isomer shift is against CaSnO₃ or SnO₂, from the density at the nucleus by a straight line that is fitted to the measured shifts of 27 sites. How well it ranks similar crystals hasn't been tested.", "Spin–orbit coupling is left out, which can move the gradients at and beside Sn. In our tests it moved some heavy elements' by next to nothing, and Bi's in Bi₂Se₃ by over half.", "The remaining notes are on the crystal's structure and ground state.", "The gap in r²SCAN+rVV10 is typically 20 to 30% too narrow, by our tests."], "structure": {"cell": {"a": 9.762, "b": 10.014, "c": 14.787, "beta": 111.85}, "sites": [["Rb", "4e", 0.122, 0.2256, 0.0922], ["Rb", "4e", 0.353, 0.6319, 0.2044], ["Sn", "4e", 0.3098, 0.0002, 0.4046], ["Sn", "4e", 0.4892, 0.6747, 0.514], ["S", "4e", 0.0055, 0.6415, 0.6948], ["S", "4e", 0.0342, 0.6568, 0.2293], ["S", "4e", 0.048, 0.057, 0.4006], ["S", "4e", 0.2119, 0.567, 0.7216], ["S", "4e", 0.2471, 0.7252, 0.9614], ["S", "4e", 0.3445, 0.2298, 0.3357], ["S", "4e", 0.4133, 0.0364, 0.0812], ["S", "4e", 0.4368, 0.1028, 0.5752]], "relaxed_in": "r²SCAN+rVV10", "starting_structure": "a calculated one from the Materials Project"}, "values": {"sites": {"Sn1": {"isomer_shift_mm_per_s": 1.27, "quadrupole_splitting_mm_per_s": -0.18, "Vzz_1e21_V_per_m2": 2.03, "asymmetry": 0.64, "Vzz_axis": "at 82° to its shortest bond (to S)"}, "Sn2": {"isomer_shift_mm_per_s": 1.26, "quadrupole_splitting_mm_per_s": -1.11, "Vzz_1e21_V_per_m2": 13.1, "asymmetry": 0.39, "Vzz_axis": "towards a neighbouring S"}}, "mean_isomer_shift_mm_per_s": 1.27}, "ground_state": {"method": "r²SCAN+rVV10", "program": "dft", "energy_above_hull_meV_per_atom": 0, "magnetic_order": "none"}, "notes_on_the_results": {"notes": ["By Löwdin's projections, Sn1's valence shell holds 1.21 s and 1.97 p electrons, of which the p orbital along the axis of Vzz holds 0.65 electrons, and the two across it 0.66 each on average; Sn2's valence shell holds 1.16 s and 1.98 p electrons, of which the p orbital along the axis of Vzz holds 0.63 electrons, and the two across it 0.67 each on average. These counts move charge from anions to cations, so they compare only between sites with like neighbours, and to about 0.03 electron. In our tests an imbalance of under 0.2 electron followed the gradient poorly. In a few test crystals an s electron was worth about +3.6 mm/s of shift, and a p electron −0.4."]}, "run_times": {"this_property": ["r²SCAN+rVV10 single point with electric field gradients (48 atoms, 36 k-points): 43 s on 16 vCPUs (AMD EPYC).", "r²SCAN+rVV10 single point (48 atoms, 36 k-points): 66 s on 16 vCPUs (AMD EPYC).", "Together these used 29 vCPU-minutes."]}}